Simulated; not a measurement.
{"material": "amorphous Ge₄₆Te₅₄ oxide", "nominal_atomic_percent": {"Ge": 15.33, "O": 66.67, "Te": 18.0}, "how_its_cells_were_made": "The learned potential PET-MAD-S 1.6 cooled 6 melts of about 100 atoms (starting temperature 3200 to 3700 K) at 70 to 81 K/ps, with its pressure corrected to DFT's, to 45% of their starting temperature, and then to 300 K in a few ps. VASP, in r²SCAN+rVV10 without spin, then relaxed each glass's atoms and volume at 0 K. Springs kept the hot anions from pairing. So fast a quench leaves more disorder than a real glass has, and the composition may really crystallise or unmix.", "cell": "Number 5 of 6. One cell's values scatter about the glass's.", "atoms_in_the_cell": {"Ge": 15, "O": 66, "Te": 18}, "structure": {"method": "A learned potential's quench, last relaxed in r²SCAN+rVV10 by our DFT code.", "cubic_cell_side_angstrom": 11.283, "positions_angstrom": {"Ge": [[10.7, 10.87, 5.1], [5.29, 3.54, 5.77], [5.39, 3.47, 9.0], [2.43, 3.9, 4.64], [3.4, 8.83, 9.07], [8.22, 5.93, 1.53], [3.56, 10.63, 4.93], [5.13, 8.13, 4.51], [1.15, 3.54, 7.39], [5.59, 4.02, 2.61], [10.44, 4.37, 11.13], [0.49, 3.04, 2.33], [8.31, 8.11, 3.86], [5.9, 10.67, 0.54], [4.17, 1.15, 2.46]], "O": [[1.36, 0.81, 10.68], [0.08, 1.44, 1.74], [9.81, 0.84, 4.02], [10.66, 2.66, 10.56], [2.87, 5.56, 10.87], [9.09, 10.61, 5.85], [0.14, 9.49, 6.41], [5.42, 4.25, 7.4], [6.16, 2.76, 1.25], [0.25, 5.44, 10.14], [7.19, 6.45, 6.63], [8.26, 4.13, 7.18], [7.09, 9.13, 6.8], [0.97, 7.36, 3.98], [5.0, 1.7, 8.36], [10.77, 3.88, 7.77], [0.04, 10.2, 0.85], [2.17, 8.16, 7.93], [3.31, 1.31, 0.95], [4.1, 7.63, 10.08], [0.44, 10.24, 3.82], [3.56, 3.19, 5.74], [8.3, 0.63, 1.66], [4.29, 4.7, 1.59], [4.41, 10.45, 10.92], [6.74, 9.17, 0.74], [4.0, 7.68, 3.25], [6.16, 1.97, 5.85], [6.72, 5.31, 2.04], [2.22, 4.55, 8.38], [7.72, 0.34, 7.98], [5.52, 5.16, 9.9], [3.99, 3.1, 10.06], [5.79, 4.51, 4.4], [6.64, 7.68, 3.83], [9.24, 4.57, 1.13], [2.26, 9.92, 9.85], [1.99, 2.97, 3.22], [7.49, 8.89, 9.4], [1.62, 2.0, 8.07], [6.95, 2.95, 9.71], [1.02, 3.95, 5.71], [9.24, 7.65, 5.27], [7.98, 2.61, 3.62], [2.89, 5.54, 4.34], [0.33, 0.8, 6.04], [9.13, 4.57, 9.8], [1.87, 8.62, 1.97], [5.13, 9.89, 4.65], [10.59, 3.67, 3.44], [6.72, 0.57, 10.82], [10.03, 7.86, 9.61], [7.85, 6.82, 0.02], [5.52, 0.01, 2.14], [3.68, 0.41, 6.3], [4.72, 9.39, 8.05], [4.73, 2.54, 3.3], [4.86, 7.46, 6.11], [3.08, 0.2, 3.49], [8.87, 5.02, 4.8], [0.58, 4.21, 1.06], [11.01, 7.26, 0.82], [8.69, 9.74, 3.29], [2.64, 9.16, 5.31], [10.7, 0.26, 8.66], [8.96, 7.12, 2.54]], "Te": [[10.84, 0.76, 0.03], [9.14, 3.17, 8.55], [7.53, 2.16, 0.19], [8.38, 8.62, 11.01], [2.37, 6.76, 2.85], [2.3, 3.87, 10.21], [4.71, 6.05, 0.05], [5.99, 7.8, 7.65], [8.64, 10.06, 7.67], [5.59, 0.55, 7.05], [8.97, 6.01, 6.44], [0.37, 7.35, 10.37], [0.04, 8.95, 2.37], [9.36, 3.12, 4.76], [2.61, 10.81, 0.33], [1.03, 0.2, 7.76], [8.0, 0.38, 3.48], [1.37, 8.07, 6.17]]}}, "density": {"method": "The volume that VASP's r²SCAN+rVV10 gave after the learned potential's quench.", "known_error": "It was 4% from the measured density (root mean square) in 45 oxide glasses and dense films.", "g_per_cm3": 5.14}, "thermal_conductivity": {"method": "Calculated by the harmonic theory of Allen and Feldman, in r²SCAN+rVV10 without spin, by our plane-wave PAW DFT code. That relaxed the cell's atoms again at its volume, to 0.003 eV/Å, and found its force constants by perturbation theory, at 500 eV and Γ. They were interpolated to 4×4×4 wavevectors, with the long-ranged forces of the Born charges. A mode's diffusivity sums its couplings to the others by the heat flux, and we gave that sum's delta function a Gaussian's standard deviation of 1 meV, which is four spacings of the lower half of the modes. The modes have Bose–Einstein statistics, and the structure is frozen at every temperature. Anharmonicity, the long free paths of sound waves, any electrons' heat and a film's interfaces are left out.", "known_error": "It usually reads low, and it failed its check on films. For about 55 bulk oxide glasses at room temperature, it gave a median 0.8 of the measured value, and 0.65 to 1.1 for eight in ten. About a quarter of those were measured as diffusivities, which we multiplied by our own heat capacities. For 19 oxide and nitride films the median was 0.8 too, but that range was 0.5 to 1.6, and it predicted the changes between one laboratory's films no better than assuming none. In–Zn and In–Ga–Zn oxides read 0.45 to 0.75, and no oxide of Hf or Zr could be checked. Other temperatures are nearly unchecked, and the cold values can be much lower still, as Si₃N₄'s was at 100 K.", "at_300_k_w_per_m_k": 0.548, "along_x_y_and_z_at_300_k_w_per_m_k": [0.509, 0.527, 0.609], "by_temperature_w_per_m_k": {"100 K": 0.324, "150 K": 0.413, "200 K": 0.472, "250 K": 0.516, "300 K": 0.548, "400 K": 0.591, "500 K": 0.616, "600 K": 0.632}}, "dielectric_response": {"method": "Perturbation theory in r²SCAN+rVV10 by our DFT code, on a shifted 2×2×2 mesh, with the ions' part from the harmonic modes at Γ. One soft mode can dominate that part in a cell.", "known_error": "These weren't themselves checked against measurements. In 356 oxide cells both constants were a median 2% above those of a method in VASP, whose static constant erred by about 25% against measured oxides. That one was 1.6 to 1.8 times too high for five of nine films with much La or Zr, and only 0.4 to 0.6 of the four highest measured constants, those of Nb₂O₅, SrTa₂O₆, LaLuO₃ and a bismuth borate.", "electronic_dielectric_constant": 3.93, "static_dielectric_constant": 14.0, "mean_born_charges_e": {"Ge": 3.8, "O": -2.01, "Te": 4.21}}, "run_times": ["r²SCAN+rVV10 relaxation, perturbation theory with a field and Allen–Feldman sums in our DFT code (99 atoms): 742 s on 16 vCPUs (AMD EPYC)."]}